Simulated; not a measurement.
{"formula": "Sr2CoIrO6", "space_group": "P-1", "property": "relaxed structure and formation energy", "method": {"name": "r²SCAN+U (U = 2.3 eV on Co)", "program": "dft", "known_error": "On oxides and halides with a U in our tests, it missed measured formation enthalpies by 0.03 eV per atom and volumes by 1% on average. Its competing phases and elements may have used any of our builds. Put on one zero, their energies agreed within 0.13 meV per atom in nine of ten, but about one magnetic run in fifty ended in another state."}, "notes": ["A learned potential took the relaxation's first steps, and DFT finished it. No distortion of lower symmetry was looked for, except any that an order of spins or orbitals brings, so the crystal may be unstable against one.", "The values with spin–orbit coupling rest on a further run, with no atom moved and the spins started along c. All the others leave it out.", "The hull is built from a list of measured and predicted phases of these elements, in the same method. Most of those were relaxed by a learned potential and then loosely by DFT, which in a few left the potential's cell as it was.", "The energies of the metals with a U, and of O₂, F₂ and Cl₂, each have a shift that is fitted to measured formation enthalpies.", "A label such as Sr1 counts that element's sites, in the structure's order.", "The formation energy is relative to fcc Sr (ferromagnetic in r²SCAN, unlike the real metal; the moments lower that metal by about 8 meV per Sr atom), Co's fitted energy, fcc Ir and O₂'s fitted energy.", "Its gap is called direct or indirect in the zone of the magnetic cell, which is twice as large as the crystal's primitive cell and folds its bands.", "With spin–orbit coupling a gap in r²SCAN+U is usually too narrow, so it needn't be nearer the real one than the gap without.", "The magnetic orders were compared without spin–orbit coupling, which is strong on Ir, and can change which is lowest.", "r²SCAN+U can choose the wrong magnetic order, or give one to a crystal that really has none.", "With a U, an order of the d orbitals can distort a crystal far more than it really does."], "caution": "Some of these results are doubtful; see the notes after them.", "values": {"formation_energy_eV_per_atom": -2.032, "energy_above_hull_meV_per_atom": 0, "band_gap_eV": 0.63, "gap_is_direct": false, "least_direct_gap_eV": 0.7, "density_g_per_cm3": 7.04, "volume_Å3_per_atom": 12.32, "magnetic_order": "antiferromagnetic", "kind_of_order_is_decided_in_this_method": true, "net_moment_μB_per_formula_unit": 0.0, "formation_energy_with_spin_orbit_eV_per_atom": -2.04, "band_gap_with_spin_orbit_eV": 0.48, "dimensions_of_bonding": 3, "is_polar": false, "nearest_neighbours_Å": {"Ir–O": 1.93, "Co–O": 2.05, "Sr–O": 2.52}, "neighbours": {"Sr1 and Sr2": "12 O at 2.52 to 3.22 Å [distorted SrO₁₂ cuboctahedron]", "Co1 and Co2": "6 O at 2.05 to 2.07 Å [CoO₆ octahedron]", "Ir1 and Ir2": "6 O at 1.93 to 1.94 Å [IrO₆ octahedron]", "O1": "1 Ir at 1.93 Å, 1 Co at 2.07 Å (Ir–O–Co 163°) and 4 Sr (2 at 2.54 to 2.62 and 2 at 2.99 to 3.06 Å)", "O2, O3 and O5": "1 Ir at 1.93 Å, 1 Co at 2.05 to 2.07 Å (Ir–O–Co 162 to 165°) and 4 Sr (3 at 2.54 to 2.82 and 1 at 3.10 to 3.16 Å)", "O4": "1 Ir at 1.94 Å, 1 Co at 2.05 Å (Ir–O–Co 160°) and 3 Sr (1 at 2.52, 1 at 2.75 and 1 at 2.79 Å)", "O6": "1 Ir at 1.93 Å, 1 Co at 2.06 Å (Ir–O–Co 164°) and 4 Sr at 2.54 to 3.06 Å"}, "shortest_distances_of_other_pairs_Å": {"Sr–Co": 3.32, "Sr–Ir": 3.32, "Sr–Sr": 3.9, "Co–Ir": 3.93}, "lowest_mixture_of_other_formulas": [{"formula": "Sr3IrO6", "space_group": "P1", "share_of_atoms": 0.417, "formation_energy_eV_per_atom": -2.394, "structure_is_by_analogy": true}, {"formula": "Co3O4", "space_group": "Fd-3m", "share_of_atoms": 0.233, "formation_energy_eV_per_atom": -1.309, "structure_is_from": "the Materials Project"}, {"formula": "Sr2Ir2O7", "space_group": "Imma", "share_of_atoms": 0.183, "formation_energy_eV_per_atom": -1.869, "structure_is_by_analogy": true}, {"formula": "Sr5Ir3O12", "space_group": "P-62m", "share_of_atoms": 0.167, "formation_energy_eV_per_atom": -2.168, "structure_is_by_analogy": true}], "energy_above_that_mixture_meV_per_atom": -25}, "structure": {"cell": {"a": 5.568, "b": 5.59, "c": 7.917, "alpha": 89.93, "beta": 89.9, "gamma": 89.52}, "sites": [["Sr", "2i", 0.0192, 0.5038, 0.7507], ["Sr", "2i", 0.4791, 0.003, 0.2489], ["Co", "1a", 0, 0, 0], ["Co", "1h", 0.5, 0.5, 0.5], ["Ir", "1b", 0, 0, 0.5], ["Ir", "1e", 0.5, 0.5, 0], ["O", "2i", 0.013, 0.9498, 0.2586], ["O", "2i", 0.213, 0.2684, 0.4776], ["O", "2i", 0.2341, 0.2823, 0.0214], ["O", "2i", 0.273, 0.788, 0.5311], ["O", "2i", 0.2808, 0.7651, 0.9687], ["O", "2i", 0.494, 0.5492, 0.2415]], "relaxed_in": "r²SCAN+U (U = 2.3 eV on Co)", "before_relaxation": {"source": "a calculated one from the Alexandria database", "space_group": "P2_1/c", "cell": {"a": 5.659, "b": 5.625, "c": 9.754, "beta": 125.34}, "sites": [["Sr", "4e", 0.2519, 0.0213, 0.7493], ["Co", "2a", 0, 0, 0], ["Ir", "2d", 0.5, 0, 0.5], ["O", "4e", 0.2039, 0.0052, 0.2573], ["O", "4e", 0.2586, 0.7181, 0.0281], ["O", "4e", 0.3111, 0.2296, 0.0278]]}}, "notes_on_the_results": {"notes": ["The crystal's relaxation began in space group P2_1/c with 20 atoms in the primitive cell, and didn't keep that symmetry.", "Through its 12 O, each Sr shares faces with 6 Sr, 4 Co and 4 Ir, and corners with 12 Sr. Through its 6 O, each Co shares faces with 8 Sr, and corners with 6 Ir. Through its 6 O, each Ir shares faces with 8 Sr, and corners with 6 Co.", "Another structure of this formula, one from OQMD in space group C2/m, lies 2 meV per atom above the crystal, which counts as a tie, and has nearly the same volume.", "Occupations of the d shells' natural orbitals, out of 1 for each spin, with U = 2.3 eV on Co: Co2, majority 1.00 × 2, 0.99, 0.98 × 2 and minority 0.97, 0.93, 0.13, 0.12, 0.07; Co1, majority 1.00 × 2, 0.99, 0.98 × 2 and minority 0.97, 0.95, 0.13, 0.12, 0.07.", "The electrons with a U may settle in several states, and this is the lowest that a search found in this cell. The orbitals with a U have less symmetry than the starting structure, and the atoms were free to follow.", "Its band edges weren't searched for again with spin–orbit coupling, so its gap with that may be too wide.", "The crystal has moments on Ir, which has no U, and in our tests on such compounds the gap in r²SCAN+U was typically a third of HSE06's."]}, "run_times": {"relaxation_and_ground_state": ["The learned potential PET-OMat, first guess at the structure, which DFT may not use (20 atoms): 17 s on 4 vCPUs (AMD EPYC).", "r²SCAN+U single point, 4 runs (20 atoms): from 20 s (72 k-points, light settings) to 36 s (36 k-points, spin-polarised) on 4 vCPUs (AMD EPYC), summing to 2.1 min.", "r²SCAN+U single point, 32 runs (spin-polarised): from 13 s (20 atoms, 72 k-points, light settings) to 2.9 min (40 atoms, 96 k-points) on 16 vCPUs (AMD EPYC), summing to 20 min.", "r²SCAN+U search for the lowest filling of the orbitals, 2 runs (20 atoms, 12 k-points, spin-polarised, light settings): 3.0 to 3.4 min each on 4 vCPUs (AMD EPYC).", "r²SCAN+U search for the lowest filling of the orbitals (40 atoms, 8 k-points, spin-polarised, light settings): 2.9 min on 16 vCPUs (AMD EPYC).", "r²SCAN+U relaxation, 9 runs: from 17 s (20 atoms, 72 k-points, 6 steps) to 2.0 min (40 atoms, 48 k-points, spin-polarised, 6 steps) on 16 vCPUs (AMD EPYC), summing to 10 min.", "r²SCAN+U single point with band energies, 3 runs (40 atoms, spin-polarised): from 32 s (36 k-points, bands at 12 k-points) to 2.5 min (96 k-points, bands at 174 k-points) on 16 vCPUs (AMD EPYC), summing to 4.2 min.", "r²SCAN+U+SOC single point with band energies (40 atoms, 36 k-points, bands at 12 k-points): 17 min on 16 vCPUs (AMD EPYC).", "Together these used 15 vCPU-hours."]}}